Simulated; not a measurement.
{"formula": "SrMn(AsO4)2", "space_group": "C2/m", "property": "band gap", "method": {"name": "HSE06, without phonons or spin–orbit coupling", "program": "dft", "known_error": "In our tests on 44 magnetic insulators of 3d metals, HSE06 missed the measured gap, mostly an edge of absorption, by 0.7 eV on average, and was usually too wide."}, "notes": ["Whether the gap is direct is judged in the zone of the magnetic cell, which is twice as large as the crystal's primitive cell and folds its bands.", "Excitations within a partly filled d shell can absorb light far below this gap.", "The remaining notes are on the crystal's structure and ground state.", "r²SCAN+U can choose the wrong magnetic order, or give one to a crystal that really has none."], "structure": {"cell": {"a": 8.001, "b": 5.353, "c": 7.369, "beta": 93.81}, "sites": [["Sr", "2a", 0, 0, 0], ["Mn", "2c", 0, 0, 0.5], ["As", "4i", 0.3694, 0, 0.7036], ["O", "4i", 0.2325, 0, 0.5203], ["O", "4i", 0.3058, 0, 0.9128], ["O", "8j", 0.0046, 0.2423, 0.3104]], "relaxed_in": "r²SCAN+U (U = 1.7 eV on Mn)", "starting_structure": "a calculated one from the Alexandria database"}, "values": {"band_gap_eV": 3.47, "gap_type": "indirect", "least_direct_gap_eV": 3.52, "sizes_of_the_largest_moments_within_atomic_spheres_μB": {"Mn": 2.59}}, "ground_state": {"method": "r²SCAN+U", "program": "dft", "energy_above_hull_meV_per_atom": 32, "band_gap_eV": 2.22, "magnetic_order": "antiferromagnetic"}, "run_times": {"this_property": ["HSE06 single point with band energies (24 atoms, 45 k-points, bands at 11 k-points, spin-polarised): 2.0 min on 16 vCPUs (AMD EPYC)."]}}